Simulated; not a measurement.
{"material": "amorphous Y₀.₇Zr₀.₃O₁.₆₅ on 4H-SiC", "family": "amorphous insulators on GaN and silicon carbide", "design": {"channel": "4H-SiC", "host": "Y", "guest": "Zr", "share": 0.3, "nitrogen": 0}, "what": "one cell of amorphous Y₀.₇Zr₀.₃O₁.₆₅", "formula": "Y26Zr11O61", "method": "Quenched from the melt with the learned potential PET-MAD, which also gave the vibrations, and relaxed with its cell in r²SCAN (our DFT code). The gap with vibrations is from one snapshot, so its difference from the gap at rest is noisy. A gap is at Γ. It passes over one filled level for every 20 anions, and up to as many empty ones that are spread over fewer than ten atoms. The optical permittivity is from r²SCAN in VASP.", "check_against_measurements": {"summary": "Barriers for holes were compared with 18 photoemission values from three groups, mostly of simple oxides on GaN. A change of insulator within one group's values was 0.63 eV off, against 1.03 eV for predicting no change, but among the metal oxides alone it was hardly better than predicting no change. Barriers for electrons failed the same check (1.6 eV off, no better than no change), and oxynitrides, the interface's own dipole and the other properties are unchecked.", "properties": {"barrier for holes": {"bar": "missed, with an error in a change of 0.63 eV, where 0.5 was allowed and predicting no change gives 1.03", "least_change_taken_as_resolved": "0.65 eV"}}, "failed": {"barrier for electrons": "an error in a change of 1.63 eV, against a bar of 0.50 and 1.60 for predicting no change"}}, "known_limit": "Against 12 measured cases on GaN and SiC, ten of this method's conduction edges were within about 0.8 eV, as often high as low. MgO's was about 3 eV too low, and that of an oxide of Al and Ti 1.5 eV too high. So a change in the barrier for electrons between insulators was no better than predicting none.", "caveats": ["By our own rule, a cell is partly crystallised if its cations' strongest Bragg peak is over half a perfect crystal's. Glassy ones have 0.15 to 0.4 of it, and some lie between.", "The hybrid's gaps of these glasses can miss those of real films by about 2 eV either way. Silica's is 9.9 eV against a measured 8.9 (Afanas'ev and Stesmans, 2000), and MgO's barriers on GaN are 2.3 eV for holes and 0.1 for electrons, against a measured 1.2 and 2.8 (Supardan and colleagues, 2019)."], "quench_ps": 13.8, "partly_crystallised": false, "density_g_cm3": 5.142, "optical_permittivity_zz": 4.013, "gap_ev": {"r2scan": 4.481, "hse06": 5.52, "dielectric_dependent_pbe0": 6.256, "dielectric_dependent_pbe0_with_vibrations": 6.057}, "cations": {"Y": {"anions_around": 6.462, "median_bond_angstrom": 2.298}, "Zr": {"anions_around": 6.182, "median_bond_angstrom": 2.123}}, "largest_force_left_ev_angstrom": 0.046, "structure_from_learned_potential": {"lattice_angstrom": [[11.203, 0.0, 0.0], [0.0, 11.203, 0.0], [0.0, 0.0, 11.203]], "sites_fractional": [["O", 0.8498, 0.9269, 0.3017], ["Y", 0.4464, 0.1894, 0.3118], ["Y", 0.5335, 0.9451, 0.1686], ["O", 0.2405, 0.7597, 0.0198], ["Y", 0.2707, 0.6108, 0.3204], ["Y", 0.7622, 0.5923, 0.5522], ["O", 0.8728, 0.5463, 0.9085], ["O", 0.63, 0.5431, 0.4119], ["Zr", 0.1696, 0.2436, 0.8009], ["O", 0.5874, 0.8037, 0.2868], ["O", 0.1828, 0.4277, 0.3267], ["O", 0.6469, 0.862, 0.0348], ["O", 0.1531, 0.926, 0.4863], ["O", 0.7229, 0.6006, 0.1127], ["Zr", 0.4998, 0.5285, 0.5469], ["Y", 0.7639, 0.7381, 0.2559], ["O", 0.0861, 0.5813, 0.0765], ["O", 0.24, 0.1606, 0.6454], ["O", 0.0868, 0.9398, 0.0072], ["Y", 0.5483, 0.5215, 0.0578], ["O", 0.8844, 0.4846, 0.6776], ["Y", 0.6442, 0.9947, 0.8904], ["O", 0.0238, 0.772, 0.655], ["O", 0.6134, 0.3512, 0.1839], ["O", 0.9725, 0.7522, 0.8997], ["O", 0.3659, 0.4987, 0.4391], ["O", 0.8206, 0.76, 0.4818], ["O", 0.7643, 0.2309, 0.4962], ["O", 0.34, 0.9687, 0.126], ["Y", 0.1536, 0.2605, 0.2227], ["O", 0.8847, 0.8097, 0.1083], ["Y", 0.0909, 0.1107, 0.5136], ["O", 0.37, 0.5611, 0.1485], ["Y", 0.2552, 0.3488, 0.5099], ["O", 0.9124, 0.0196, 0.5117], ["O", 0.4115, 0.8667, 0.6311], ["O", 0.1035, 0.6281, 0.4453], ["Zr", 0.0098, 0.48, 0.3629], ["Y", 0.0021, 0.8044, 0.4258], ["O", 0.1113, 0.8061, 0.2484], ["Zr", 0.2583, 0.5851, 0.0096], ["Y", 0.3741, 0.0307, 0.7189], ["Y", 0.5992, 0.2525, 0.6298], ["O", 0.6312, 0.6065, 0.8818], ["Y", 0.9376, 0.0145, 0.149], ["Zr", 0.8955, 0.3207, 0.5967], ["O", 0.4077, 0.5837, 0.9054], ["Y", 0.6904, 0.3698, 0.3615], ["O", 0.0893, 0.0788, 0.2595], ["O", 0.5295, 0.2958, 0.4479], ["Y", 0.2438, 0.9486, 0.3055], ["Zr", 0.4166, 0.2403, 0.9847], ["O", 0.8556, 0.003, 0.785], ["O", 0.7971, 0.3262, 0.9979], ["O", 0.2844, 0.3604, 0.9087], ["O", 0.8334, 0.1724, 0.2397], ["Y", 0.0258, 0.9066, 0.8077], ["Y", 0.8956, 0.4883, 0.0931], ["O", 0.216, 0.9127, 0.7782], ["Zr", 0.7742, 0.0676, 0.3887], ["O", 0.0631, 0.2138, 0.9391], ["O", 0.0441, 0.3094, 0.4829], ["Zr", 0.3231, 0.4825, 0.7701], ["O", 0.7983, 0.0786, 0.0127], ["Y", 0.5087, 0.7344, 0.777], ["O", 0.6858, 0.8303, 0.7829], ["Y", 0.7872, 0.9032, 0.6251], ["Y", 0.5107, 0.8499, 0.4586], ["O", 0.9182, 0.6066, 0.2708], ["Y", 0.8877, 0.183, 0.8683], ["Y", 0.0084, 0.6032, 0.7758], ["Y", 0.7692, 0.7295, 0.9515], ["O", 0.5535, 0.1209, 0.0321], ["O", 0.3298, 0.7697, 0.4134], ["O", 0.4163, 0.3804, 0.6494], ["O", 0.6234, 0.1018, 0.2625], ["Y", 0.2403, 0.7781, 0.597], ["O", 0.5469, 0.112, 0.7516], ["O", 0.0084, 0.2071, 0.6992], ["Zr", 0.0541, 0.7638, 0.0804], ["O", 0.7729, 0.2708, 0.7361], ["O", 0.4414, 0.905, 0.8814], ["O", 0.2583, 0.1927, 0.3882], ["O", 0.304, 0.1216, 0.8917], ["Y", 0.7245, 0.4401, 0.835], ["O", 0.5402, 0.3625, 0.9377], ["O", 0.586, 0.6904, 0.5908], ["O", 0.1861, 0.5891, 0.8362], ["O", 0.8535, 0.4447, 0.4532], ["Zr", 0.2802, 0.932, 0.9638], ["O", 0.1745, 0.3987, 0.6958], ["O", 0.6411, 0.45, 0.6441], ["Zr", 0.7056, 0.2073, 0.1124], ["O", 0.3444, 0.2529, 0.1456], ["O", 0.4269, 0.9989, 0.3535], ["O", 0.9849, 0.3712, 0.2183], ["O", 0.6597, 0.9859, 0.5066], ["O", 0.3706, 0.6222, 0.6604]]}, "structure_after_r2scan": {"lattice_angstrom": [[11.548, 0.325, 0.202], [0.325, 10.997, 0.671], [0.202, 0.671, 10.965]], "sites_fractional": [["O", 0.8847, 0.9695, 0.3465], ["Y", 0.4632, 0.1829, 0.3083], ["Y", 0.5001, 0.892, 0.1602], ["O", 0.1679, 0.8261, 0.9712], ["Y", 0.2834, 0.6145, 0.3079], ["Y", 0.7736, 0.594, 0.5403], ["O", 0.8692, 0.5203, 0.9042], ["O", 0.642, 0.5597, 0.4035], ["Zr", 0.1582, 0.268, 0.8148], ["O", 0.5968, 0.8104, 0.308], ["O", 0.2166, 0.414, 0.327], ["O", 0.6465, 0.8226, 0.0462], ["O", 0.1251, 0.9194, 0.4832], ["O", 0.7186, 0.5427, 0.1358], ["Zr", 0.5051, 0.5546, 0.5424], ["Y", 0.735, 0.7054, 0.2426], ["O", 0.2047, 0.6237, 0.1199], ["O", 0.2499, 0.193, 0.6672], ["O", 0.0243, 0.0128, 0.9714], ["Y", 0.5419, 0.5091, 0.0603], ["O", 0.8767, 0.4618, 0.6731], ["Y", 0.6596, 0.9841, 0.9121], ["O", 0.93, 0.7483, 0.6376], ["O", 0.5733, 0.3382, 0.2043], ["O", 0.9812, 0.7074, 0.9196], ["O", 0.4013, 0.4998, 0.4232], ["O", 0.8409, 0.7149, 0.3958], ["O", 0.7259, 0.2632, 0.4847], ["O", 0.3098, 0.8847, 0.1362], ["Y", 0.1911, 0.2563, 0.2198], ["O", 0.8701, 0.795, 0.1105], ["Y", 0.1094, 0.1072, 0.5583], ["O", 0.4373, 0.6621, 0.1443], ["Y", 0.298, 0.3352, 0.5115], ["O", 0.9082, 0.1094, 0.5378], ["O", 0.4217, 0.8952, 0.6285], ["O", 0.0991, 0.615, 0.4017], ["Zr", 0.0344, 0.4559, 0.3542], ["Y", 0.0021, 0.7919, 0.4173], ["O", 0.0696, 0.8353, 0.2157], ["Zr", 0.3246, 0.7263, 0.0116], ["Y", 0.3575, 0.025, 0.751], ["Y", 0.5843, 0.2552, 0.6376], ["O", 0.633, 0.5907, 0.8892], ["Y", 0.9209, 0.9724, 0.1528], ["Zr", 0.8867, 0.2959, 0.5828], ["O", 0.3912, 0.5929, 0.9113], ["Y", 0.7079, 0.4033, 0.3185], ["O", 0.1354, 0.0727, 0.1828], ["O", 0.4657, 0.2315, 0.4927], ["Y", 0.2467, 0.9527, 0.3249], ["Zr", 0.4285, 0.2209, 0.9594], ["O", 0.8629, 0.9779, 0.8081], ["O", 0.7894, 0.298, 0.9846], ["O", 0.3033, 0.3516, 0.8898], ["O", 0.8048, 0.2442, 0.2294], ["Y", 0.0419, 0.8783, 0.8263], ["Y", 0.9161, 0.3938, 0.0769], ["O", 0.183, 0.9545, 0.71], ["Zr", 0.7794, 0.1078, 0.3944], ["O", 0.0389, 0.2851, 0.9542], ["O", 0.0552, 0.3141, 0.5002], ["Zr", 0.3052, 0.5162, 0.7733], ["O", 0.7787, 0.0636, 0.0353], ["Y", 0.5246, 0.7358, 0.7731], ["O", 0.6875, 0.8331, 0.792], ["Y", 0.8085, 0.9107, 0.6473], ["Y", 0.5455, 0.8912, 0.4676], ["O", 0.966, 0.5586, 0.1832], ["Y", 0.897, 0.1603, 0.8801], ["Y", 0.0027, 0.5789, 0.759], ["Y", 0.7784, 0.6956, 0.9535], ["O", 0.5441, 0.0822, 0.0525], ["O", 0.3148, 0.7682, 0.4138], ["O", 0.4058, 0.4121, 0.6567], ["O", 0.6405, 0.097, 0.2811], ["Y", 0.2593, 0.798, 0.6046], ["O", 0.5111, 0.1294, 0.8019], ["O", 0.0176, 0.2054, 0.724], ["Zr", 0.0407, 0.705, 0.0994], ["O", 0.7662, 0.2414, 0.7364], ["O", 0.4156, 0.8571, 0.8934], ["O", 0.2455, 0.1526, 0.3943], ["O", 0.2725, 0.1132, 0.9176], ["Y", 0.7295, 0.4243, 0.8247], ["O", 0.5616, 0.3313, 0.96], ["O", 0.609, 0.7113, 0.583], ["O", 0.1788, 0.6675, 0.7504], ["O", 0.8656, 0.4425, 0.431], ["Zr", 0.188, 0.9933, 0.0381], ["O", 0.1521, 0.4378, 0.7245], ["O", 0.6306, 0.4517, 0.6425], ["Zr", 0.6756, 0.205, 0.1074], ["O", 0.3637, 0.2312, 0.1313], ["O", 0.4294, 0.9907, 0.3227], ["O", 0.0217, 0.3308, 0.2333], ["O", 0.68, 0.0046, 0.526], ["O", 0.3975, 0.6458, 0.6608]]}, "run_times": ["r²SCAN and HSE06 on the channel's crystal in our DFT code (8 atoms): 8 s on 16 vCPUs (Intel Xeon).", "melt, quench and vibrations of the glass with PET-MAD, 6 runs (98 atoms): 1,967 to 2,085 s each on 4 vCPUs (AMD EPYC).", "r²SCAN relaxation of the glass in our DFT code, 6 runs (98 atoms): 103 to 769 s each on 16 vCPUs (AMD EPYC, Intel Xeon).", "levels of the glass in our DFT code, once with HSE06 and twice with dielectric-dependent PBE0, 6 runs (98 atoms): 238 to 758 s each on 16 vCPUs (AMD EPYC, Intel Xeon).", "melt and quench of the insulator on the channel with PET-MAD, 10 runs (270 atoms): 672 to 1,290 s each on 16 vCPUs (AMD EPYC, Intel Xeon).", "r²SCAN relaxation of the stack in our DFT code, 10 runs (366 atoms): 202 to 340 s each on 16 vCPUs (Intel Xeon)."]}